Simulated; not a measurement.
{"formula": "TeO2", "space_group": "P4_12_12", "property": "point defect", "of": {"defect": "interstitial H"}, "method": {"name": "r²SCAN supercell at one k-point, searched from several starting structures in PBEsol, corrected for its size, and set against HSE06's band edges, with the energies of the states that are stable or nearly so from a larger supercell of 96 atoms", "program": "VASP 6.6.1, with our DFT code for the band edges and the permittivity, and pydefect 0.10.1 for the correction", "known_error": "This sort of defect wasn't checked systematically, but donors' levels deeper than 0.1 eV were 0.4 eV from measured ones on average, and anion vacancies' 0.6 eV; formation energies were 0.5 eV off for Schottky and Frenkel pairs, nearly all in halides, and a like calculation of neutral oxygen vacancies was 0.8 eV off; those tests had no larger supercell."}, "notes": ["Charges from +1 to −1 were calculated, in a supercell of 48 atoms whose images lie 9.7 Å apart. There, at one mean-value k-point, away from Γ, VASP relaxed 18 defect structures with PBEsol, and then, with r²SCAN, the best at each charge that the defect held. A relaxation stops, often at its first step in the second functional, once it is predicted to gain under 4 meV more in the first or 8 meV in the second, and that gain is counted. One that runs out of steps may have up to 50 meV left. The size correction (after Kumagai and Oba) uses a static permittivity of 20 to 24 by axis.", "The remaining notes are on the crystal's structure and ground state.", "The gap in r²SCAN is typically 20 to 30% too narrow, by our tests."], "caution": "Some of these results are doubtful; see the notes after them.", "values": {"host_band_gap_eV": 4.16, "stable_charges": [1, -1], "transition_levels": [{"charges": "+1/-1", "above_valence_band_eV": 2.96, "below_conduction_band_eV": 1.2}], "formation_energy_with_fermi_level_at_valence_band_top_eV": {"+1": -1.48, "-1": 4.44}, "formation_energy_with_fermi_level_in_mid_gap_eV": 0.6, "growth_for_these_energies": {"favours_the_defect": "most", "chemical_potentials_from_elements_at_0_K_eV": {"H": -0.78}, "in_equilibrium_with": ["elemental Te", "solid H₂O from the Materials Project"]}}, "structure": {"cell": {"a": 4.845, "c": 7.704}, "sites": [["Te", "4a", 0.0299, 0.0299, 0], ["O", "8b", 0.1389, 0.262, 0.184]], "relaxed_in": "r²SCAN", "starting_structure": "a calculated one from the Materials Project"}, "ground_state": {"method": "r²SCAN", "program": "our DFT code", "energy_above_hull_meV_per_atom": 0, "magnetic_order": "none"}, "notes_on_the_results": {"notes": ["Aligned by the mean electrostatic potential, HSE06's valence-band top lies 0.50 eV below r²SCAN's, and its conduction-band bottom 0.25 eV above r²SCAN's, whose gap is 3.40 eV with the supercell's settings. These values leave out spin–orbit coupling, which narrows the ground state's gap by 0.09 eV. Unless it is said below, a deep level stays put while those edges move, so its depth changes by that edge's shift.", "With r²SCAN, VASP also relaxed the states that are stable or nearly so in a larger supercell, of 96 atoms whose images lie 12.4 Å apart, and corrected them likewise. That changed their energies by +0.03 eV at +1, −0.43 eV at 0, +0.05 eV at 0 with the electron trapped and −0.01 eV at −1. The results include those changes, while the structures and any other state's energy are the first cell's. Counting from the valence-band top, the first cell alone gave (+1/−1) at 2.98 eV.", "The level (+1/−1) takes more than one electron at once (negative U), and there the charge 0 lies 0.51 eV higher with its electron self-trapped (and its self-interaction taken out).", "At a charge of +1, it has 1 O at 0.97 Å. At a charge of −1, it has 1 O at 1.01 Å, and one O atom has moved 1.1 Å away from it.", "From H₂ gas at 1000 K and 1 bar, whatever else that would form, H⁺ costs −1.54 eV with the Fermi level at the valence-band top.", "In r²SCAN the lowest state at a charge of −1 came from the proton's own structure, and lies 0.28 eV below the best from the other starting structures. From +1 to that state the H stays bonded to O, and one Te–O bond lengthens from 1.99 to 3.09 Å.", "These further numbers aren't settled. The distortion that traps the electron costs 2.03 eV, so that its light would peak at 1.43 eV.", "H is bonded at −1 as it is at +1, so it isn't a hydride there, and the two electrons are on the host.", "With the Fermi level at the valence-band top, the formation energy is 1.99 eV at a charge of 0. By these runs that charge is never stable.", "H₂ and O₂ are taken as no richer than at 1000 K and 1 bar, and all else is at 0 K. Steam and hydrogen's other gaseous compounds are counted only as solids at 0 K, so in a crystal that hydrogen reduces easily the true formation energy is higher. With the Fermi level less than 1.48 eV above the valence-band top its energy is below zero, so it would form until it had pushed the Fermi level back.", "Only the nearest neighbours are listed, so longer bonds may be left out. HSE06 often makes so wide a gap too narrow, by a few tenths of an eV or, in the widest, by over 2 eV, so levels may lie further from one edge or both than is given, and one just inside the true gap may be missed. The edges' error also passes into the formation energies of charged states, and of those with a shallow or localised carrier.", "Another form of this crystal is 1 meV per atom lower, so this one may be unstable to a distortion that this supercell can't hold.", "The remaining notes are on the crystal's structure and ground state.", "The crystal's relaxation began in space group P2_12_12_1 with 12 atoms in the primitive cell, and ended within 0.03 Å of the higher symmetry of space group P4_12_12."]}, "run_times": {"this_property": ["Our DFT code, r²SCAN single point, 2 runs (12 atoms): 14 s (75 k-points) and 18 s (216 k-points) on 4 vCPUs (AMD EPYC).", "Our DFT code, HSE06 single point with band energies (12 atoms, 32 k-points, bands at 3 k-points): 34 s on 16 vCPUs (AMD EPYC).", "Our DFT code, r²SCAN single point with band energies (12 atoms, 96 k-points, bands at 4 k-points): 7 s on 4 vCPUs (AMD EPYC).", "Our DFT code, r²SCAN DFPT Γ-point phonons, permittivity and Born charges with their ground state (12 atoms, 75 k-points, further k-points of its own for the field's response): 28 s on 16 vCPUs (AMD EPYC).", "pydefect, finite-size charge corrections, 28 runs: 2 to 3 s each on 4 vCPUs (AMD EPYC), summing to 74 s.", "Its runs, timed or not, include those on the perfect crystal, and any on an element, but not those behind its hull of competing phases."]}}